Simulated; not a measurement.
{"material": "amorphous Nb₀.₉Er₀.₁O₁.₇₅N₀.₄₄ on 4H-SiC", "family": "amorphous insulators on GaN and silicon carbide", "design": {"channel": "4H-SiC", "host": "Nb", "guest": "Er", "share": 0.1, "nitrogen": 0.2}, "what": "one cell of amorphous Nb₀.₉Er₀.₁O₁.₇₅N₀.₄₄", "formula": "Er3Nb29N14O56", "method": "Quenched from the melt with the learned potential PET-MAD, which also gave the vibrations, and relaxed with its cell in r²SCAN (our DFT code). The gap with vibrations is from one snapshot, so its difference from the gap at rest is noisy. A gap is at Γ. It passes over one filled level for every 20 anions, and up to as many empty ones that are spread over fewer than ten atoms. The optical permittivity is from r²SCAN in VASP.", "check_against_measurements": {"summary": "Barriers for holes were compared with 18 photoemission values from three groups, mostly of simple oxides on GaN. A change of insulator within one group's values was 0.63 eV off, against 1.03 eV for predicting no change, but among the metal oxides alone it was hardly better than predicting no change. Barriers for electrons failed the same check (1.6 eV off, no better than no change), and oxynitrides, the interface's own dipole and the other properties are unchecked.", "properties": {"barrier for holes": {"bar": "missed, with an error in a change of 0.63 eV, where 0.5 was allowed and predicting no change gives 1.03", "least_change_taken_as_resolved": "0.65 eV"}}, "failed": {"barrier for electrons": "an error in a change of 1.63 eV, against a bar of 0.50 and 1.60 for predicting no change"}}, "known_limit": "Against 12 measured cases on GaN and SiC, ten of this method's conduction edges were within about 0.8 eV, as often high as low. MgO's was about 3 eV too low, and that of an oxide of Al and Ti 1.5 eV too high. So a change in the barrier for electrons between insulators was no better than predicting none. Where our DFT code holds a lanthanide's 4f shell in the core, it uses pslibrary's PAW files with an added f projector. That projector was set by agreement with VASP, so a repeat in VASP isn't wholly independent.", "caveats": ["The learned potential treated Er as Y. DFT has Er with its 4f shell in the core, so the edges leave out any 4f levels.", "By our own rule, a cell is partly crystallised if its cations' strongest Bragg peak is over half a perfect crystal's. Glassy ones have 0.15 to 0.4 of it, and some lie between.", "The hybrid's gaps of these glasses can miss those of real films by about 2 eV either way. Silica's is 9.9 eV against a measured 8.9 (Afanas'ev and Stesmans, 2000), and MgO's barriers on GaN are 2.3 eV for holes and 0.1 for electrons, against a measured 1.2 and 2.8 (Supardan and colleagues, 2019)."], "quench_ps": 13.8, "partly_crystallised": false, "gap_ev": {"r2scan": 2.899, "hse06": 3.754, "dielectric_dependent_pbe0": 4.171, "dielectric_dependent_pbe0_with_vibrations": 3.857}, "cations": {"Er": {"anions_around": 6.0, "median_bond_angstrom": 2.291}, "Nb": {"anions_around": 5.448, "median_bond_angstrom": 1.966}}, "largest_force_left_ev_angstrom": 0.055, "structure_from_learned_potential": {"lattice_angstrom": [[11.755, 0.0, 0.0], [0.0, 11.755, 0.0], [0.0, 0.0, 11.755]], "sites_fractional": [["O", 0.1643, 0.547, 0.3235], ["Nb", 0.3788, 0.5027, 0.8167], ["Nb", 0.7005, 0.226, 0.97], ["O", 0.9575, 0.7649, 0.1491], ["Nb", 0.138, 0.1466, 0.3076], ["O", 0.4303, 0.8981, 0.3108], ["O", 0.6233, 0.52, 0.3856], ["Nb", 0.7232, 0.4175, 0.3229], ["O", 0.3181, 0.9763, 0.0779], ["O", 0.8741, 0.9372, 0.3555], ["Nb", 0.0754, 0.9118, 0.697], ["O", 0.6748, 0.6028, 0.5879], ["O", 0.5911, 0.5512, 0.0658], ["O", 0.6194, 0.7736, 0.9111], ["O", 0.2726, 0.0695, 0.3799], ["Nb", 0.3623, 0.9456, 0.7009], ["O", 0.1691, 0.4569, 0.1036], ["N", 0.7399, 0.5436, 0.8105], ["Nb", 0.867, 0.4439, 0.8354], ["N", 0.2949, 0.6299, 0.7635], ["O", 0.6292, 0.1953, 0.8184], ["Nb", 0.5479, 0.9221, 0.9233], ["O", 0.6354, 0.0138, 0.3127], ["O", 0.2309, 0.5774, 0.5548], ["N", 0.343, 0.3204, 0.1283], ["O", 0.4014, 0.1028, 0.7394], ["O", 0.006, 0.0198, 0.7635], ["O", 0.0897, 0.274, 0.9773], ["O", 0.3198, 0.2221, 0.9411], ["O", 0.8776, 0.869, 0.9343], ["Nb", 0.6626, 0.6213, 0.9414], ["Nb", 0.8131, 0.9689, 0.0286], ["Nb", 0.9254, 0.7577, 0.4793], ["N", 0.7166, 0.1556, 0.1295], ["O", 0.6599, 0.3567, 0.6305], ["O", 0.4125, 0.7977, 0.6635], ["O", 0.4703, 0.6812, 0.474], ["Nb", 0.2538, 0.4256, 0.239], ["O", 0.2121, 0.1443, 0.1459], ["Nb", 0.5757, 0.8867, 0.2315], ["O", 0.0146, 0.1926, 0.1992], ["O", 0.6829, 0.0187, 0.9412], ["N", 0.9591, 0.9056, 0.5668], ["O", 0.3948, 0.8938, 0.8733], ["O", 0.8861, 0.1854, 0.5712], ["Nb", 0.2327, 0.9161, 0.9612], ["Nb", 0.9039, 0.0391, 0.4887], ["O", 0.1625, 0.7846, 0.9972], ["O", 0.5959, 0.3487, 0.2228], ["Nb", 0.9907, 0.8914, 0.2476], ["Nb", 0.2295, 0.3599, 0.9851], ["O", 0.9417, 0.999, 0.13], ["Nb", 0.4713, 0.2044, 0.8416], ["Nb", 0.479, 0.4284, 0.1234], ["N", 0.032, 0.1063, 0.4226], ["Nb", 0.6055, 0.9527, 0.5879], ["O", 0.9923, 0.5504, 0.8627], ["O", 0.8835, 0.3807, 0.6971], ["Nb", 0.6208, 0.6797, 0.4342], ["O", 0.8014, 0.6893, 0.3983], ["N", 0.3981, 0.5009, 0.2381], ["N", 0.6149, 0.7407, 0.2803], ["N", 0.0342, 0.7645, 0.3626], ["N", 0.0223, 0.6514, 0.5498], ["Nb", 0.3633, 0.1417, 0.0906], ["Nb", 0.0255, 0.1423, 0.0478], ["O", 0.8071, 0.4961, 0.221], ["O", 0.8315, 0.4271, 0.4575], ["Er", 0.9848, 0.7208, 0.9592], ["O", 0.2017, 0.2967, 0.3292], ["Nb", 0.3686, 0.6477, 0.61], ["Nb", 0.784, 0.3002, 0.5373], ["O", 0.5567, 0.2973, 0.9972], ["Er", 0.7904, 0.6843, 0.1994], ["Nb", 0.6333, 0.1705, 0.256], ["Nb", 0.3326, 0.936, 0.4336], ["O", 0.4743, 0.1401, 0.2047], ["O", 0.8054, 0.6467, 0.0121], ["N", 0.4501, 0.9836, 0.5381], ["O", 0.6556, 0.8171, 0.5285], ["Nb", 0.6206, 0.5028, 0.6891], ["O", 0.2183, 0.4309, 0.8405], ["N", 0.4581, 0.5228, 0.6501], ["Nb", 0.1492, 0.6608, 0.4301], ["N", 0.7999, 0.3452, 0.9489], ["N", 0.7189, 0.2526, 0.3891], ["O", 0.5695, 0.946, 0.7445], ["O", 0.053, 0.7688, 0.7732], ["Er", 0.1132, 0.5906, 0.7205], ["O", 0.4748, 0.0825, 0.9654], ["O", 0.2186, 0.9418, 0.794], ["O", 0.4322, 0.3446, 0.7806], ["O", 0.2327, 0.9439, 0.5926], ["O", 0.3806, 0.4744, 0.9812], ["O", 0.5357, 0.5593, 0.8419], ["O", 0.7382, 0.8771, 0.1397], ["O", 0.1138, 0.0238, 0.98], ["O", 0.7235, 0.0442, 0.5454], ["O", 0.2601, 0.7802, 0.4388], ["O", 0.1245, 0.9639, 0.255], ["O", 0.5225, 0.8871, 0.079], ["O", 0.8826, 0.1272, 0.9745]]}, "structure_after_r2scan": {"lattice_angstrom": [[11.729, -0.28, 0.217], [-0.28, 11.678, -0.23], [0.217, -0.23, 11.75]], "sites_fractional": [["O", 0.1596, 0.5397, 0.3307], ["Nb", 0.3682, 0.508, 0.8175], ["Nb", 0.7199, 0.2156, 0.9691], ["O", 0.9471, 0.7786, 0.1506], ["Nb", 0.1509, 0.1361, 0.2957], ["O", 0.4201, 0.8989, 0.3115], ["O", 0.6157, 0.5169, 0.3881], ["Nb", 0.7248, 0.4271, 0.3209], ["O", 0.3191, 0.9766, 0.0787], ["O", 0.8523, 0.9086, 0.3693], ["Nb", 0.0754, 0.9242, 0.693], ["O", 0.6509, 0.597, 0.5949], ["O", 0.5906, 0.5553, 0.0637], ["O", 0.6295, 0.7797, 0.9037], ["O", 0.2665, 0.0714, 0.3909], ["Nb", 0.3643, 0.9501, 0.7122], ["O", 0.1793, 0.4444, 0.113], ["N", 0.7262, 0.5259, 0.811], ["Nb", 0.8633, 0.4438, 0.8254], ["N", 0.2787, 0.6265, 0.7725], ["O", 0.6493, 0.185, 0.8175], ["Nb", 0.5499, 0.9186, 0.9255], ["O", 0.6303, 0.0159, 0.3106], ["O", 0.2163, 0.5899, 0.5557], ["N", 0.3516, 0.3143, 0.1341], ["O", 0.4143, 0.106, 0.747], ["O", 0.0246, 0.0419, 0.7637], ["O", 0.1014, 0.2656, 0.9727], ["O", 0.3397, 0.217, 0.9416], ["O", 0.8831, 0.8721, 0.9344], ["Nb", 0.6582, 0.6234, 0.9359], ["Nb", 0.8156, 0.9672, 0.0347], ["Nb", 0.9152, 0.764, 0.4722], ["N", 0.7193, 0.1621, 0.132], ["O", 0.6623, 0.3538, 0.6215], ["O", 0.4022, 0.798, 0.6664], ["O", 0.4617, 0.6743, 0.4795], ["Nb", 0.2561, 0.4229, 0.2481], ["O", 0.2119, 0.1458, 0.1394], ["Nb", 0.5668, 0.8845, 0.2323], ["O", 0.0236, 0.2054, 0.1979], ["O", 0.69, 0.0155, 0.9462], ["N", 0.9542, 0.9142, 0.5706], ["O", 0.3932, 0.8924, 0.8768], ["O", 0.8996, 0.1934, 0.5373], ["Nb", 0.2286, 0.909, 0.9644], ["Nb", 0.8949, 0.0332, 0.4816], ["O", 0.1597, 0.7727, 0.9963], ["O", 0.5969, 0.3503, 0.2251], ["Nb", 0.995, 0.9067, 0.2567], ["Nb", 0.2475, 0.3495, 0.9915], ["O", 0.9338, 0.0055, 0.1446], ["Nb", 0.4962, 0.2158, 0.8462], ["Nb", 0.483, 0.4276, 0.1285], ["N", 0.0173, 0.0669, 0.3749], ["Nb", 0.6053, 0.9529, 0.5898], ["O", 0.9855, 0.5582, 0.8532], ["O", 0.8856, 0.3824, 0.6833], ["Nb", 0.6139, 0.6779, 0.4383], ["O", 0.7944, 0.6796, 0.396], ["N", 0.4009, 0.5056, 0.242], ["N", 0.6081, 0.7453, 0.2897], ["N", 0.0324, 0.7701, 0.3574], ["N", 0.0095, 0.6624, 0.5455], ["Nb", 0.3771, 0.1353, 0.0866], ["Nb", 0.0323, 0.1438, 0.0525], ["O", 0.8013, 0.5076, 0.2125], ["O", 0.8353, 0.4386, 0.4479], ["Er", 0.9789, 0.7263, 0.962], ["O", 0.2084, 0.2896, 0.3353], ["Nb", 0.3574, 0.644, 0.6162], ["Nb", 0.7927, 0.3082, 0.5271], ["O", 0.5709, 0.2902, 0.9963], ["Er", 0.7827, 0.6947, 0.1968], ["Nb", 0.6317, 0.1745, 0.2589], ["Nb", 0.328, 0.9398, 0.4408], ["O", 0.4725, 0.1361, 0.2082], ["O", 0.8015, 0.6531, 0.0077], ["N", 0.4535, 0.98, 0.5407], ["O", 0.6597, 0.8148, 0.5352], ["Nb", 0.6019, 0.49, 0.6925], ["O", 0.2397, 0.399, 0.8392], ["N", 0.4341, 0.5122, 0.6537], ["Nb", 0.1367, 0.6665, 0.4278], ["N", 0.8195, 0.3379, 0.9406], ["N", 0.7177, 0.2583, 0.3864], ["O", 0.5666, 0.9456, 0.7456], ["O", 0.0469, 0.7816, 0.7731], ["Er", 0.094, 0.6147, 0.7096], ["O", 0.4879, 0.0797, 0.9674], ["O", 0.2187, 0.9385, 0.8006], ["O", 0.4833, 0.3572, 0.786], ["O", 0.2328, 0.9527, 0.6006], ["O", 0.3825, 0.4706, 0.9858], ["O", 0.525, 0.5812, 0.8389], ["O", 0.7273, 0.8745, 0.1377], ["O", 0.1093, 0.0096, 0.9887], ["O", 0.7258, 0.0498, 0.5462], ["O", 0.2531, 0.7855, 0.4415], ["O", 0.1414, 0.9563, 0.233], ["O", 0.5166, 0.8783, 0.0782], ["O", 0.8861, 0.125, 0.9814]]}, "run_times": ["r²SCAN and HSE06 on the channel's crystal in our DFT code (8 atoms): 8 s on 16 vCPUs (Intel Xeon).", "melt, quench and vibrations of the glass with PET-MAD, 6 runs (102 atoms): 1,256 to 2,113 s each on 4 vCPUs (AMD EPYC).", "r²SCAN relaxation of the glass in our DFT code, 6 runs (102 atoms): 345 to 819 s each on 16 vCPUs (Intel Xeon).", "levels of the glass in our DFT code, once with HSE06 and twice with dielectric-dependent PBE0, 6 runs (102 atoms): 449 to 739 s each on 16 vCPUs (Intel Xeon).", "melt and quench of the insulator on the channel with PET-MAD, 10 runs (274 atoms): 526 to 1,353 s each on 16 vCPUs (AMD EPYC, Intel Xeon).", "r²SCAN relaxation of the stack in our DFT code, 10 runs (370 atoms): 293 to 1,108 s each on 16 vCPUs (Intel Xeon)."]}